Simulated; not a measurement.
{"formula": "Ca10Sb4O3", "space_group": "I4/mmm", "property": "Mössbauer parameters", "of": {"nucleus": "121Sb"}, "method": {"name": "r²SCAN", "program": "dft", "known_error": "In our tests its isomer shifts missed 16 measured ones by 0.5 mm/s on average, and its quadrupole couplings missed 83 measured ones of various elements, three of them Sb's, by 10% in the median."}, "notes": ["The parameters are for atoms at rest. Velocities are for the γ ray of 37.13 keV. The coupling is eQVzz, for the ground level's tabulated quadrupole moment Q of −543 mb (Stone, IAEA, INDC(NDS)-0833, 2021). A site's number counts its element's sites in the structure's order.", "The isomer shift is against InSb, from the density at the nucleus by a straight line that is fitted to the measured shifts of 16 sites. In our tests that line put InSb itself at +0.47 mm/s, and not at zero. How well it ranks similar crystals hasn't been tested.", "Spin–orbit coupling is left out, which can move the gradients at and beside Sb. In our tests it moved some heavy elements' by next to nothing, and Bi's in Bi₂Se₃ by over half."], "caution": "Some of these results are doubtful; see the notes after them.", "structure": {"cell": {"a": 4.729, "c": 35.774}, "sites": [["Ca", "4c", 0, 0.5, 0], ["Ca", "4e", 0, 0, 0.0679], ["Ca", "4e", 0, 0, 0.213], ["Ca", "8g", 0, 0.5, 0.1362], ["Sb", "4e", 0, 0, 0.3017], ["Sb", "4e", 0, 0, 0.4328], ["O", "2a", 0, 0, 0], ["O", "4e", 0, 0, 0.1329]], "relaxed_in": "r²SCAN", "starting_structure": "a calculated one from the Alexandria database"}, "values": {"sites": {"Sb1": {"isomer_shift_mm_per_s": 1.79, "quadrupole_coupling_mm_per_s": 1.33, "Vzz_1e21_V_per_m2": -3.02, "asymmetry": 0, "Vzz_axis": "along c (towards a neighbouring Ca)"}, "Sb2": {"isomer_shift_mm_per_s": 2.02, "quadrupole_coupling_mm_per_s": -0.56, "Vzz_1e21_V_per_m2": 1.28, "asymmetry": 0, "Vzz_axis": "along c"}}, "mean_isomer_shift_mm_per_s": 1.91}, "ground_state": {"method": "r²SCAN", "program": "dft", "energy_above_hull_meV_per_atom": 81, "magnetic_order": "none"}, "notes_on_the_results": {"notes": ["At Sb2, a coarser mesh of k-points changes the quadrupole coupling by 0.03 mm/s.", "By Löwdin's projections, Sb1's valence shell holds 1.56 s and 4.27 p electrons, of which the p orbital along the axis of Vzz holds 1.43 electrons, and the two across it 1.42 each on average; Sb2's valence shell holds 1.52 s and 4.13 p electrons, of which the p orbital along the axis of Vzz holds 1.37 electrons, and the two across it 1.38 each on average. These counts move charge from anions to cations, so they compare only between sites with like neighbours, and to about 0.03 electron. In our tests an imbalance of under 0.2 electron followed the gradient poorly. In a few test crystals an s electron was worth about −19 mm/s of shift, and a p electron +1."]}, "run_times": {"this_property": ["r²SCAN single point with electric field gradients, 2 runs (17 atoms): 14 s (256 k-points) and 36 s (484 k-points) on 16 vCPUs (Intel Xeon).", "r²SCAN single point (17 atoms, 256 k-points): 23 s on 16 vCPUs (Intel Xeon).", "Together these used 19 vCPU-minutes."]}}